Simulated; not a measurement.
{"formula": "Ti10GeBi6", "space_group": "P-31m", "property": "magnetic ordering temperature, exchange couplings and magnons", "method": {"name": "r²SCAN linear response, with a classical Monte Carlo", "program": "The DFT code and UppASD 6.0.2"}, "notes": ["The spins are turned slightly, with all the electrons free to relax, and the energy is mapped on E = −Σ J e·e over pairs of unit vectors, so a positive J favours parallel spins.", "The response is on a k-mesh of 324 points, with 182 empty bands and a smearing of 0.1 eV.", "The Curie–Weiss temperature is much rougher than an ordering temperature, and can have the wrong sign where couplings compete.", "A coupling's neighbours are the number of such pairs that an atom of its first site has, on average.", "An element's sites are numbered as they come in the structure.", "The values leave out spin–orbit coupling."], "caution": "Some of these results are doubtful; see the notes after them.", "values": {"curie_temperature_K": 31, "mean_field_temperature_K": 54, "curie_weiss_temperature_K": -16, "model_keeps_the_order": true, "magnon_bandwidth_meV": 259, "mean_spins_within_spheres_μB": {"Ti1": 0.16, "Ti2": 0.15}, "chief_couplings": [{"pair": "Ti1–Ti2", "distance_Å": 2.8, "neighbours": 2, "spins": "opposed", "J_meV": -4.29}, {"pair": "Ti1–Ti2", "distance_Å": 5.55, "neighbours": 6, "spins": "opposed", "J_meV": 0.06}, {"pair": "Ti1–Ti1", "distance_Å": 4.79, "neighbours": 3, "spins": "parallel", "J_meV": 1.06}, {"pair": "Ti1–Ti1", "distance_Å": 5.61, "neighbours": 2, "spins": "parallel", "J_meV": 1.3}, {"pair": "Ti1–Ti1", "distance_Å": 9.58, "neighbours": 3, "spins": "parallel", "J_meV": -0.27}, {"pair": "Ti2–Ti2", "distance_Å": 4.79, "neighbours": 3, "spins": "parallel", "J_meV": 1.13}, {"pair": "Ti2–Ti2", "distance_Å": 5.61, "neighbours": 2, "spins": "parallel", "J_meV": 0.98}]}, "structure": {"cell": {"a": 8.296, "c": 5.609}, "sites": [["Ti", "2c", "1/3", "2/3", 0], ["Ti", "2d", "1/3", "2/3", 0.5], ["Ti", "6k", 0.2531, 0, 0.2658], ["Ge", "1a", 0, 0, 0], ["Bi", "6k", 0.388, 0, 0.7513]], "relaxed_in": "r²SCAN", "starting_structure": "a calculated one from the Alexandria database"}, "ground_state": {"method": "r²SCAN", "program": "dft", "energy_above_hull_meV_per_atom": 69, "magnetic_order": "ferrimagnetic", "kind_of_order_is_decided_in_this_method": false}, "notes_on_the_results": {"notes": ["No d or f shell in it has a moment of over 0.25 μB, so the model takes the atoms with the largest moments for its spins. Such moments needn't act as rigid spins, so its temperatures may be far off.", "In this calculation it is a metal.", "All of one atom's couplings add up to: Ti1 +13.5, Ti2 +14.3 meV. In such a sum each counts as positive where it favours this order. The model fades them out between 7 and 14 Å, and each sum is of the faded ones, though the chief couplings are given whole. In the model, parallel spins lie 9.0 meV per spin above this order, with the structure held.", "In the model this order is stable against every small turn, so no spiral, canting or other order lies lower.", "Moments this small change their size as they turn, which the model leaves out, so the temperatures may be wrong by a factor of two or more. In a ferrimagnet the Curie–Weiss temperature describes only the susceptibility far above the transition, and says little about the transition itself.", "The magnons are from linear spin-wave theory without anisotropy, and the long waves' energy doesn't go as the square of their wavevector, so no stiffness is given for them. The higher magnons would be broadened by the electrons' spin flips. The model holds these small moments at a fixed size, so its magnons may be far off.", "The remaining notes are on the crystal's structure and ground state.", "The magnetic order is undecided, since the lowest states are too close to rank with confidence. DFT often gives a metal weak moments that the real one lacks, so this one's may not be real."]}, "run_times": {"this_property": ["r²SCAN single point (17 atoms, 80 k-points, spin-polarised, light settings): 28 s on 4 vCPUs (AMD EPYC).", "r²SCAN single point with exchange couplings (17 atoms, 324 k-points, spin-polarised): 85 min on 16 vCPUs (Intel Xeon).", "UppASD, classical Heisenberg Monte Carlo temperature scan with the model's ground state and spin waves (4 spins and 280 couplings per cell, supercells of some thousands of spins): 27 s on 16 vCPUs (AMD EPYC).", "Together these used 23 vCPU-hours."]}}